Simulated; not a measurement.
{"formula": "Ca3NiCu2Al6", "space_group": "R-3m", "property": "plasma frequency and Fermi velocity", "method": {"name": "r²SCAN", "program": "The DFT code and BoltzTraP2 26.3.1", "known_error": "In our tests on 28 metals, its plasma frequencies missed the measured ones by 13% in the median and were mostly too high, most of all in the magnets Fe and FeSn, at 1.7 and 2.6 times the measured."}, "notes": ["BoltzTraP2 interpolated the bands from 290 irreducible k-points. The sums over the Fermi surface are at 300 K, without spin–orbit coupling. The plasma frequency is Drude's, unscreened. All electrons are taken to have one mean free path λ, which isn't calculated. Correlations that make electrons heavier are left out."], "structure": {"cell": {"a": 5.482, "c": 25.078}, "sites": [["Ca", "3a", 0, 0, 0], ["Ca", "6c", 0, 0, 0.1443], ["Ni", "3b", 0, 0, 0.5], ["Cu", "6c", 0, 0, 0.3339], ["Al", "18h", 0.1649, 0.8351, 0.4138]], "relaxed_in": "r²SCAN", "starting_structure": "a calculated one from the Open Quantum Materials Database"}, "values": {"plasma_frequency_eV": 4.28, "rms_fermi_velocity_1e5_m_per_s": 6.27, "resistivity_times_mean_free_path_1e-16_ohm_m2": 17.8, "lowest_plasma_frequency_eV": 3.68, "highest_plasma_frequency_eV": 4.55, "resistivity_times_mean_free_path_along_best_axis_1e-16_ohm_m2": 16.3, "resistivity_times_mean_free_path_along_worst_axis_1e-16_ohm_m2": 21.7}, "ground_state": {"method": "r²SCAN", "program": "dft", "energy_above_hull_meV_per_atom": 46, "magnetic_order": "none"}, "notes_on_the_results": {"notes": ["The plasma frequency is 4.55 eV in the ab plane and 3.68 along c, with a root mean square of 4.28. On their own k-mesh, these sums have 0.32 states per eV and atom at the Fermi level.", "The resistivity times λ is 16.3 × 10⁻¹⁶ Ω m² in the ab plane and 21.7 along c, with a harmonic mean of 17.8."]}, "run_times": {"this_property": ["r²SCAN single point with band energies (12 atoms, 196 k-points, bands at 48 k-points): 29 s on 4 vCPUs (AMD EPYC).", "r²SCAN single point with band energies, 4 runs (12 atoms, 196 k-points): from 12 s (bands at 132 k-points) to 18 s (bands at 320 k-points) on 16 vCPUs (AMD EPYC), summing to 59 s.", "BoltzTraP2, band interpolation and Boltzmann transport, 3 runs (12 atoms): from 5 s (6 bands, 48 irreducible k-points) to 8 s (7 bands, 290 irreducible k-points) on 4 vCPUs (AMD EPYC), summing to 18 s.", "Together these used 19 vCPU-minutes."]}}